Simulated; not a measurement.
{"formula": "ScPtP", "space_group": "P-6m2", "property": "orbital make-up of the electronic states", "method": {"name": "r²SCAN, with Löwdin's projections of the states", "program": "our DFT code", "known_error": "In our tests on 61 crystals, our DFT code and VASP agreed within 0.05 eV on a centre and 1 point on a share nine times in ten, but another choice of orbitals often changes a share by 10 to 60% of itself, and typically moves a centre by 0.1 eV, or by 0.3 for an early metal's d and 0.7 for a metal's p."}, "notes": ["Our DFT code projects the states on free atoms' orbitals, made orthogonal by Löwdin's method, and our own script averages over energy, so counts and shares are approximate.", "A shell's centre is the mean energy of the middle 80% of its filled states, over all its element's atoms, and its marks are the means around their 10% and 90% points. Its count includes its share of the bonds, so a formally empty shell has one too.", "Energies are from the Fermi level, and states are counted down to −12 eV, or −17 for Sc 3d and P 3p. A shell may have gaps between its marks, so its centre is a mean and needn't be a level. Weight in a distant band can pull a mark far out, and the centre too.", "Densities of states are of both spins, and are converged to about 5%, except beside narrow peaks and in dips. Those at the Fermi level are averaged over about 0.1 eV, so beside a steep edge they take in its tail.", "The rest of the states lies in shells that aren't named, such as most elements' outer s, or in no orbital, as between the atoms. Most metals' empty p shells aren't projected on, so their neighbours' counts and shares take in part of that weight.", "The d shell of Sc is wide enough to take in part of the neighbours' states, so its weight in the filled states and at the Fermi level can be too high.", "These states are calculated without spin–orbit coupling, which would split Pt 5d."], "caution": "The crystal's structure or ground state is in some doubt; see the notes after the results.", "values": {"filled_shells": {"Sc 3d": {"electrons_per_atom": 1.8, "centre_eV": -2.6, "lower_mark_eV": -7.4, "upper_mark_eV": -0.3}, "Pt 5d": {"electrons_per_atom": 8.9, "centre_eV": -4.27, "lower_mark_eV": -6.5, "upper_mark_eV": -1.9}, "P 3p": {"electrons_per_atom": 3.9, "centre_eV": -4.42, "lower_mark_eV": -7.1, "upper_mark_eV": -1.0}}, "states_at_the_fermi_level_per_eV_per_atom": 0.37, "mean_states_per_eV_per_atom_in_ranges_from_the_fermi_level": {"−1.5 to 0 eV": 0.5, "−0.3 to 0 eV": 0.44, "0 to 0.3 eV": 0.31, "0 to 1.5 eV": 0.43}, "shares_at_the_fermi_level_percent": {"Sc 3d": 53, "P 3p": 17, "Pt 5d": 15, "the rest": 15}, "states_at_the_fermi_level_per_eV_per_atom_of_its_element": {"Sc 3d": 0.59, "Pt 5d": 0.17, "P 3p": 0.19}}, "structure": {"cell": {"a": 4.019, "c": 3.637}, "sites": [["Sc", "1a", 0, 0, 0], ["Pt", "1d", "1/3", "2/3", 0.5], ["P", "1f", "2/3", "1/3", 0.5]], "relaxed_in": "r²SCAN", "starting_structure": "a calculated one from the Alexandria database"}, "ground_state": {"method": "r²SCAN", "program": "our DFT code", "energy_above_hull_meV_per_atom": 18, "magnetic_order": "none"}, "notes_on_the_results": {"notes": ["Within 1.5 eV of the Fermi level the density of states, per eV and atom and averaged over about 0.1 eV, is highest (0.71) at +1.00 eV. It stays above half of that from +0.63 to +1.38 eV. Within 1.5 eV of the Fermi level it is lowest (0.13) at the upper end of that range.", "The remaining notes are on the crystal's structure and ground state.", "The crystal lies 18 meV per atom above another structure of this formula, one from the Materials Project in space group Pnma."]}, "run_times": {"this_property": ["Our DFT code, r²SCAN single point with density of states (3 atoms, 10×10×10 k-mesh, 6,498-point k-mesh for the density of states): 57 s on 4 vCPUs (Intel Xeon)."]}}